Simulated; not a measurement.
{"formula": "Al2S3", "space_group": "I4_1/amd", "property": "lattice thermal conductivity", "of": {"temperature_K": 600}, "method": {"name": "the phonons' Boltzmann equation with three-phonon, four-phonon and isotope scattering, and wave-like tunnelling between branches, on forces from r²SCAN", "program": "The DFT code, phono3py 4.13 and FourPhonon 1.3, with our own scripts for the force constants", "known_error": "In our test of r²SCAN near 300 K on 44 crystals that are bonded in three dimensions, it lay typically 13% above single crystals' measured values and 50% above polycrystals', and one in ten was off by a factor of 2."}, "notes": ["The conductivity is a mean over directions, for the perfect lattice as it is at 0 K, whether or not that survives to this temperature.", "The force constants were fitted to the forces in 36 randomly displaced supercells, with Born charges found by perturbation theory with r²SCAN.", "The strongest bonds set the cubic forces' share, which says little of a loosely held atom.", "The carriers' medians are weighted by the heat that each mode carries, and that of the free path needn't be the product of the other two. These medians follow whichever modes still carry the heat, so more scattering can raise them.", "Branches are counted from the lowest at each wavevector.", "The phonons' mesh has 150 wavevectors, and a listed mode's share of the heat is that of all its equivalent wavevectors together. The modes nearest Γ also stand for the longer waves that the mesh misses, so their shares, and those of the lowest frequencies, depend on the mesh.", "Tunnelling between branches is in the conductivity, and is left out of the shares of the heat and of the medians.", "The grains' walls are taken to scatter every phonon. The values by axis within one grain have the bulk crystal's tunnelling.", "An element's sites are numbered in the order in which the structure lists them.", "Wavevectors q are in the reciprocal axes of the conventional cell.", "The remaining notes are on the crystal's structure and ground state.", "The gap in r²SCAN is typically 20 to 30% too narrow, by our tests."], "structure": {"origin_choice": 2, "cell": {"a": 7.049, "c": 29.966}, "sites": [["Al", "8c", 0, 0, 0], ["Al", "8e", 0, 0.25, 0.2047], ["Al", "16h", 0, 0.0204, 0.6683], ["S", "16h", 0, 0.0072, 0.7496], ["S", "16h", 0, 0.013, 0.078], ["S", "16h", 0, 0.0192, 0.4131]], "relaxed_in": "r²SCAN", "starting_structure": "a calculated one from the Materials Project"}, "values": {"conductivity_W_per_m_K": 3.2, "conductivity_by_axis_W_per_m_K": {"a": 3.2, "b": 3.2, "c": 3.1}, "isotopically_pure_conductivity_W_per_m_K": 3.2, "conductivity_in_100_nm_grains_W_per_m_K": 2.4, "conductivity_by_axis_within_one_100_nm_grain_W_per_m_K": {"a": 2.5, "b": 2.5, "c": 2.2}, "frequency_below_which_heat_is_carried_in_100_nm_grains_cm-1": {"50%": 76, "90%": 212}, "percent_of_heat_by_the_lowest_three_branches_in_100_nm_grains": 58, "lattice_thermal_diffusivity_mm2_per_s": 1.5, "isochoric_heat_capacity_MJ_per_m3_K": 2.13, "heat_carriers": {"median_free_path_nm": 31, "median_speed_km_per_s": 4.1, "median_lifetime_ps": 6.3, "percent_of_heat_capacity_that_carries_half_the_heat": 0.42}, "frequency_below_which_heat_is_carried_cm-1": {"50%": 66, "90%": 182}, "percent_of_heat_by_frequency_cm-1": {"0 to 25": 11, "25 to 50": 26, "50 to 75": 21, "75 to 100": 22, "100 to 125": 5, "125 to 150": 2, "150 to 175": 2, "175 to 200": 2, "200 to 225": 2, "225 to 250": 2, "over 250": 4}, "percent_of_heat_by_branch": {"1": 19, "2": 29, "3": 21, "4": 7, "5": 7, "6": 2, "7 to 120": 16}, "modes_that_carry_the_most_heat": [{"branch": 2, "at": "q = (1/5, 0, 1/3)", "equivalent_wavevectors": 8, "frequency_cm-1": 43, "speed_km_per_s": 4.7, "lifetime_ps": 14, "percent_of_heat": 7.2}, {"branch": 2, "at": "q = (1/5, 0, 0)", "equivalent_wavevectors": 4, "frequency_cm-1": 46, "speed_km_per_s": 4.8, "lifetime_ps": 20, "percent_of_heat": 6.4}, {"branch": 3, "at": "q = (1/5, 0, 1/3)", "equivalent_wavevectors": 8, "frequency_cm-1": 76, "speed_km_per_s": 6.1, "lifetime_ps": 5.8, "percent_of_heat": 5.3}, {"branch": 3, "at": "q = (1/5, 0, 0)", "equivalent_wavevectors": 4, "frequency_cm-1": 70, "speed_km_per_s": 6.7, "lifetime_ps": 6.4, "percent_of_heat": 4.1}, {"branch": 2, "at": "q = (0, 0, 1/3)", "equivalent_wavevectors": 2, "frequency_cm-1": 18, "speed_km_per_s": 4.7, "lifetime_ps": 92, "percent_of_heat": 3.8}, {"branch": 1, "at": "q = (0, 0, 1/3)", "equivalent_wavevectors": 2, "frequency_cm-1": 18, "speed_km_per_s": 4.7, "lifetime_ps": 92, "percent_of_heat": 3.8}, {"branch": 3, "at": "q = (0, 0, 1/3)", "equivalent_wavevectors": 2, "frequency_cm-1": 24, "speed_km_per_s": 6.5, "lifetime_ps": 46, "percent_of_heat": 3.6}, {"branch": 2, "at": "q = (1/5, 1/5, 1/3)", "equivalent_wavevectors": 8, "frequency_cm-1": 65, "speed_km_per_s": 4.0, "lifetime_ps": 12, "percent_of_heat": 3.5}], "heat_capacity_weighted_anharmonic_linewidth_percent_of_frequency": 3.4, "cubic_forces_at_classical_thermal_displacements_percent_of_harmonic": 22, "four_phonon_percent_of_heat_carrying_phonons_scattering": 7, "tunnelling_percent_of_conductivity": 23}, "ground_state": {"method": "r²SCAN", "program": "dft", "energy_above_hull_meV_per_atom": 0, "magnetic_order": "none"}, "notes_on_the_results": {"notes": ["The conductivity would be 6% higher without four-phonon scattering, and 2% higher in the relaxation-time approximation.", "Our own correction for the longest sound waves, which phono3py's mesh samples poorly, gives 6% of the conductivity.", "Tunnelling isn't calculated again for the mean values without four-phonon scattering, with one isotope of each element and in grains, but is held at 0.74 W/(m K).", "By the fitted force constants, the lowest optical mode at Γ is 83 cm⁻¹, moving the atoms mostly perpendicular to c, with 60% of its kinetic energy on S (32% on S1 and 21% on S2) and 40% on Al (19% on Al1 and 13% on Al3); and the lowest mode of the waves that double the cell, at the zone-boundary point q = (0, 0, 1), is 50 cm⁻¹, moving the atoms mostly perpendicular to c, with 63% of its kinetic energy on S (22% on S3 and 21% on S1) and 37% on Al (17% on Al3 and 11% on Al2).", "A separate calculation of its harmonic spectrum, by frozen waves, found no imaginary mode at its own wavevectors."]}, "run_times": {"this_property": ["Drawing of randomly displaced supercells: 3 s on 4 vCPUs (Intel Xeon).", "r²SCAN single point, 40 runs: from 9 s (120 atoms, 2 k-points) to 82 s (120 atoms, 12 k-points) on 16 vCPUs (AMD EPYC), summing to 18 min.", "r²SCAN DFPT permittivity and Born charges with their ground state (40 atoms, 25 k-points, further k-points of its own for the field's response): 43 s on 16 vCPUs (AMD EPYC).", "phono3py and FourPhonon, phonon Boltzmann transport with three-phonon scattering and randomly sampled four-phonon processes, after a fit of force constants to given forces (40 atoms, 150 three-phonon q-points): 12 min on 16 vCPUs (Intel Xeon).", "Together these used 8.1 vCPU-hours."]}}